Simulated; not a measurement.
{"formula": "SrB4S7", "space_group": "Pmn2_1", "property": "spin–orbit splittings at the band edges", "method": {"name": "r²SCAN with spin–orbit coupling", "program": "dft", "known_error": "In our tests on 11 semiconductors with no atom heavier than tellurium, r²SCAN's split-off energies were typically 5% under the measured ones (in Carrier and Wei, arXiv:cond-mat/0403409), while its gaps are usually too narrow, and its spin splittings have had only one test against measurement (Sakano et al., arXiv:1205.3005)."}, "notes": ["The bands, and so the gap, were made self-consistent with spin–orbit coupling, with no atom moved.", "Coordinates of k are in the reciprocal axes of the conventional cell.", "The remaining notes are on the crystal's structure and ground state.", "The gap in r²SCAN is typically 20 to 30% too narrow, by our tests."], "structure": {"cell": {"a": 13.227, "b": 5.511, "c": 5.321}, "sites": [["Sr", "2a", 0, 0.1918, 0], ["B", "4b", 0.1232, 0.6716, 0.4073], ["B", "4b", 0.248, 0.1755, 0.4263], ["S", "2a", 0, 0.8172, 0.5263], ["S", "4b", 0.1252, 0.337, 0.5013], ["S", "4b", 0.1259, 0.7137, 0.0487], ["S", "4b", 0.2392, 0.8418, 0.549]], "relaxed_in": "r²SCAN", "starting_structure": "a calculated one from the Alexandria database"}, "values": {"r²SCAN_gap_without_the_coupling_eV": 3.22, "r²SCAN_gap_with_the_coupling_eV": 3.22, "valence_top_at": "near k = (0.29, 0, 0.42)", "conduction_bottom_at": "near k = (0, 0.08, 0)", "valence_spin_splitting_meV": 0, "conduction_spin_splitting_meV": 1}, "ground_state": {"method": "r²SCAN", "program": "dft", "energy_above_hull_meV_per_atom": 15, "magnetic_order": "none"}, "notes_on_the_results": {"notes": ["Without the coupling, neither edge is a threefold level that lies clear of the other bands, so no split-off energy is given.", "Spins at the valence edge: the band's two branches lie within 1 meV of each other. The edge lies 0.140 Å⁻¹ from the zone-boundary point k = (0.5, 0, 0.5), where time reversal makes them meet, and 1.6 meV higher than the band there. That is more than the splitting, so the edge has been moved by something else, and no linear coefficient describes it.", "Spins at the conduction edge: the band's two branches lie within 1 meV of each other. The edge lies 0.095 Å⁻¹ from Γ, where time reversal makes them meet, and 1.5 meV lower than the band there. That is more than the splitting, so the edge has been moved by something else, and no linear coefficient describes it."]}, "run_times": {"this_property": ["r²SCAN+SOC single point with band energies (24 atoms, 24 k-points, with a search for the band edges over many further k-points): 1.9 min on 16 vCPUs (AMD EPYC)."]}}